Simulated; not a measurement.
{"formula": "LiMo2(PO4)3", "space_group": "P-1", "property": "altermagnetism and spin splitting", "method": {"name": "r²SCAN+U (U = 2.7 eV on Mo)", "program": "dft", "known_error": "Its classing of a given order agreed with a second analysis for all 137 antiferromagnets in our tests, so it is as sure as the calculated order and structure."}, "notes": ["These values belong to the calculated collinear order, which may well not be the real one, and another order would have others.", "The remaining notes are on the crystal's structure and ground state.", "The gap in r²SCAN+U may be too narrow, but a U on Mo or W can also open a gap in a crystal that is really a metal.", "r²SCAN+U can choose the wrong magnetic order, or give one to a crystal that really has none."], "values": {"is_altermagnet": false, "largest_spin_moment_within_a_sphere_μB": 1.11}, "structure": {"cell": {"a": 8.439, "b": 8.39, "c": 8.978, "alpha": 63.12, "beta": 62.74, "gamma": 60.56}, "sites": [["Li", "2i", 0.2539, 0.0744, 0.3655], ["Mo", "2i", 0.1526, 0.6463, 0.5559], ["Mo", "2i", 0.3584, 0.8417, 0.9294], ["P", "2i", 0.0395, 0.9713, 0.7417], ["P", "2i", 0.2402, 0.4725, 0.2433], ["P", "2i", 0.4712, 0.2447, 0.7508], ["O", "2i", 0.0074, 0.8225, 0.7106], ["O", "2i", 0.0333, 0.4983, 0.2907], ["O", "2i", 0.0448, 0.1436, 0.5728], ["O", "2i", 0.1146, 0.9717, 0.1003], ["O", "2i", 0.2391, 0.8845, 0.7616], ["O", "2i", 0.2696, 0.5232, 0.3721], ["O", "2i", 0.3049, 0.6013, 0.0591], ["O", "2i", 0.3384, 0.4473, 0.685], ["O", "2i", 0.3337, 0.8031, 0.3922], ["O", "2i", 0.3718, 0.2636, 0.2483], ["O", "2i", 0.3953, 0.093, 0.7913], ["O", "2i", 0.4918, 0.2274, 0.9185]], "relaxed_in": "r²SCAN+U (U = 2.7 eV on Mo)", "starting_structure": "a calculated one from the Materials Project"}, "ground_state": {"method": "r²SCAN+U", "program": "dft", "energy_above_hull_meV_per_atom": 6, "magnetic_order": "antiferromagnetic"}, "notes_on_the_results": {"notes": ["In the calculated order, spins are opposed in all of the Mo1–Mo2 pairs at 4.78 Å and in all of the Mo2–Mo2 pairs at 4.79 Å. An element's sites are numbered as they come in the structure. The real crystal's pattern can be another.", "It isn't an altermagnet, since an inversion takes one spin's atoms to the other's, which makes the two spins' bands the same at every k-point. None of the orders that were searched is one."]}}